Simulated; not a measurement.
{"formula": "LiSeF5", "space_group": "Cc", "property": "orbital make-up of the electronic states", "method": {"name": "r²SCAN, with Löwdin's projections of the states", "program": "our DFT code", "known_error": "In our tests on 61 crystals, our DFT code and VASP agreed within 0.05 eV on a centre and 1 point on a share nine times in ten, but another choice of orbitals often changes a share by 10 to 60% of itself, and typically moves a centre by 0.1 eV, or by 0.3 for an early metal's d and 0.7 for a metal's p."}, "notes": ["Our DFT code projects the states on free atoms' orbitals, made orthogonal by Löwdin's method, and our own script averages over energy, so counts and shares are approximate.", "A shell's centre is the mean energy of the middle 80% of its filled states, over all its element's atoms, and its marks are the means around their 10% and 90% points. Its count includes its share of the bonds, so a formally empty shell has one too.", "What a shell has below the lowest energy that is counted, as in the 2s bands of N, O and F, is left out, so its count can be short.", "Energies are from the valence-band top, and states are counted down to −12 eV. A shell may have gaps between its marks, so its centre is a mean and needn't be a level. Weight in a distant band can pull a mark far out, and the centre too.", "The shares of the highest filled and the lowest empty state are means over any states that are degenerate with them. Those within 0.3 eV can differ, since a flatter band nearby can outweigh that state.", "The rest of the states lies in shells that aren't named, such as most elements' outer s, or in no orbital, as between the atoms. Most metals' empty p shells aren't projected on, so their neighbours' counts and shares take in part of that weight.", "These states are calculated without spin–orbit coupling, which would split Se 4p.", "The remaining notes are on the crystal's structure and ground state.", "The gap of a halide in r²SCAN is typically 25 to 35% too narrow, by our tests."], "caution": "The crystal's structure or ground state is in some doubt; see the notes after the results.", "values": {"filled_shells": {"Se 4p": {"electrons_per_atom": 1.7, "centre_eV": -5.33, "lower_mark_eV": -6.0, "upper_mark_eV": -0.9}, "F 2p": {"electrons_per_atom": 5.6, "centre_eV": -2.7, "lower_mark_eV": -5.7, "upper_mark_eV": -1.2}}, "shares_within_0.3_eV_of_the_valence_band_top_percent": {"F 2p": 69, "Se 4p": 11, "the rest": 21}, "shares_within_0.3_eV_of_the_conduction_band_bottom_percent": {"Se 4p": 53, "F 2p": 29, "the rest": 17}, "shares_of_the_highest_filled_state_percent": {"F 2p": 68, "Se 4p": 12, "the rest": 21}, "shares_of_the_lowest_empty_state_percent": {"Se 4p": 54, "F 2p": 29, "the rest": 18}}, "structure": {"cell": {"a": 8.837, "b": 6.774, "c": 7.077, "beta": 112.14}, "sites": [["Li", "4a", 0, 0.156, 0], ["Se", "4a", 0.224, 0.2759, 0.724], ["F", "4a", 0.0928, 0.3332, 0.8723], ["F", "4a", 0.1459, 0.0149, 0.6926], ["F", "4a", 0.3274, 0.4807, 0.3039], ["F", "4a", 0.3883, 0.2027, 0.6329], ["F", "4a", 0.3586, 0.1935, 0.9544]], "relaxed_in": "r²SCAN", "starting_structure": "a calculated one from the Alexandria database"}, "ground_state": {"method": "r²SCAN", "program": "our DFT code", "energy_above_hull_meV_per_atom": 14, "magnetic_order": "none"}, "notes_on_the_results": {"notes": ["The remaining notes are on the crystal's structure and ground state.", "The crystal's relaxation moved far from the starting structure."]}, "run_times": {"this_property": ["Our DFT code, r²SCAN single point with density of states (14 atoms, 100 k-points, 1,089-point k-mesh for the density of states): 23 s on 16 vCPUs (AMD EPYC)."]}}